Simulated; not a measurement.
{"formula": "MgFe4Rh5", "space_group": "P4/mmm", "property": "plasma frequency and Fermi velocity", "method": {"name": "r²SCAN", "program": "The DFT code and BoltzTraP2 26.3.1", "known_error": "In our tests on 28 metals, its plasma frequencies missed the measured ones by 13% in the median and were mostly too high, most of all in the magnets Fe and FeSn, at 1.7 and 2.6 times the measured."}, "notes": ["BoltzTraP2 interpolated the bands from 156 irreducible k-points. The sums over the Fermi surface are at 300 K, without spin–orbit coupling. The plasma frequency is Drude's, unscreened. All electrons are taken to have one mean free path λ, which isn't calculated. Correlations that make electrons heavier are left out.", "These are the figures of the magnetic order that is given, and can change much with that order.", "The remaining notes are on the crystal's structure and ground state.", "r²SCAN puts the magnetic metals Cr, Fe and Co too low in energy beside many of their compounds, so one that has been made can seem unstable, most of all where that element is among its competing phases.", "r²SCAN can give a metal moments that are too large, or that the real one lacks, and can choose the wrong order."], "caution": "The crystal's structure or ground state is in some doubt; see the notes after the results.", "values": {"plasma_frequency_eV": 4.73, "rms_fermi_velocity_1e5_m_per_s": 5.0, "resistivity_times_mean_free_path_1e-16_ohm_m2": 16.7, "lowest_plasma_frequency_eV": 3.57, "highest_plasma_frequency_eV": 5.21, "resistivity_times_mean_free_path_along_best_axis_1e-16_ohm_m2": 12.8, "resistivity_times_mean_free_path_along_worst_axis_1e-16_ohm_m2": 43.0, "spin_polarisation_of_current_percent": 66}, "structure": {"cell": {"a": 3.007, "c": 15.155}, "sites": [["Mg", "1a", 0, 0, 0], ["Fe", "2g", 0, 0, 0.202], ["Fe", "2g", 0, 0, 0.4011], ["Rh", "1d", 0.5, 0.5, 0.5], ["Rh", "2h", 0.5, 0.5, 0.1107], ["Rh", "2h", 0.5, 0.5, 0.3038]], "relaxed_in": "r²SCAN", "starting_structure": "a calculated one from the Alexandria database"}, "ground_state": {"method": "r²SCAN", "program": "dft", "energy_above_hull_meV_per_atom": 5, "magnetic_order": "ferromagnetic"}, "notes_on_the_results": {"notes": ["The plasma frequency is 5.21 eV in the ab plane and 3.57 along c, with a root mean square of 4.73.", "The resistivity times λ is 12.8 × 10⁻¹⁶ Ω m² in the ab plane and 43.0 along c, with a harmonic mean of 16.7.", "The mean plasma frequency is 4.31 eV for the majority spin and 1.94 eV for the minority spin, which add in squares. In these sums the two spins have 0.08 and 0.39 states per eV and atom, with root-mean-square velocities of 11.1 and 2.25 × 10⁵ m/s. With one relaxation time, the current's spin polarisation is 66%, in favour of the majority spin.", "The remaining notes are on the crystal's structure and ground state.", "The ground state leaves out spin–orbit coupling, which is strong on Rh, and can change or remove the moments, and with them the order and any gap."]}, "run_times": {"this_property": ["r²SCAN single point with band energies, 3 runs (10 atoms, 676 k-points, spin-polarised): from 18 s (bands at 70 k-points) to 30 s (bands at 320 k-points) on 16 vCPUs (AMD EPYC), summing to 70 s.", "BoltzTraP2, band interpolation and Boltzmann transport, 2 runs (10 atoms): 26 s (20 bands, 156 irreducible k-points) and 30 s (19 bands, 70 irreducible k-points) on 4 vCPUs (AMD EPYC).", "Together these used 22 vCPU-minutes."]}}